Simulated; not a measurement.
{"formula": "MgTi2FeIr2Al2", "space_group": "P-4m2", "property": "orbital make-up of the electronic states", "method": {"name": "r²SCAN, with Löwdin's projections of the states", "program": "our DFT code", "known_error": "In our tests on 61 crystals, our DFT code and VASP agreed within 0.05 eV on a centre and 1 point on a share nine times in ten, but another choice of orbitals often changes a share by 10 to 60% of itself, and typically moves a centre by 0.1 eV, or by 0.3 for an early metal's d and 0.7 for a metal's p."}, "notes": ["Our DFT code projects the states on free atoms' orbitals, made orthogonal by Löwdin's method, and our own script averages over energy, so counts and shares are approximate.", "A shell's centre is the mean energy of the middle 80% of its filled states, over all its element's atoms, and its marks are the means around their 10% and 90% points. Its count includes its share of the bonds, so a formally empty shell has one too.", "Energies are from the Fermi level, and states are counted down to −12 eV, or −17 for Ti 3d and Al 3p. A shell may have gaps between its marks, so its centre is a mean and needn't be a level. Weight in a distant band can pull a mark far out, and the centre too.", "Densities of states are of both spins, and are converged to about 5%, except beside narrow peaks and in dips. Those at the Fermi level are averaged over about 0.1 eV, so beside a steep edge they take in its tail.", "The rest of the states lies in shells that aren't named, such as most elements' outer s, or in no orbital, as between the atoms. Most metals' empty p shells aren't projected on, so their neighbours' counts and shares take in part of that weight.", "These states are calculated without spin–orbit coupling, which would split Ir 5d.", "The remaining notes are on the crystal's structure and ground state.", "r²SCAN puts the magnetic metals Cr, Fe and Co too low in energy beside many of their compounds, so one that has been made can seem unstable, most of all where that element is among its competing phases.", "r²SCAN can give a metal moments that are too large, or that the real one lacks, and can choose the wrong order."], "values": {"filled_shells": {"Ti 3d": {"electrons_per_atom": 3.0, "centre_eV": -2.28, "lower_mark_eV": -5.1, "upper_mark_eV": -0.5}, "Fe 3d": {"electrons_per_atom": 6.9, "centre_eV": -1.96, "lower_mark_eV": -4.0, "upper_mark_eV": -0.4}, "Ir 5d": {"electrons_per_atom": 8.1, "centre_eV": -3.41, "lower_mark_eV": -5.0, "upper_mark_eV": -1.7}, "Al 3p": {"electrons_per_atom": 2.7, "centre_eV": -3.52, "lower_mark_eV": -6.2, "upper_mark_eV": -0.8}}, "states_at_the_fermi_level_per_eV_per_atom": 0.48, "mean_states_per_eV_per_atom_in_ranges_from_the_fermi_level": {"−1.5 to 0 eV": 0.71, "−0.3 to 0 eV": 0.52, "0 to 0.3 eV": 0.48, "0 to 1.5 eV": 0.45}, "shares_at_the_fermi_level_percent": {"Fe 3d": 36, "Ti 3d": 26, "Ir 5d": 15, "Al 3p": 12, "the rest": 11}, "states_at_the_fermi_level_per_eV_per_atom_of_its_element": {"Ti 3d": 0.5, "Fe 3d": 1.38, "Ir 5d": 0.29, "Al 3p": 0.23}}, "structure": {"cell": {"a": 4.316, "c": 6.178}, "sites": [["Mg", "1a", 0, 0, 0], ["Ti", "2g", 0, 0.5, 0.2642], ["Fe", "1c", 0.5, 0.5, 0.5], ["Ir", "1b", 0.5, 0.5, 0], ["Ir", "1d", 0, 0, 0.5], ["Al", "2g", 0, 0.5, 0.7382]], "relaxed_in": "r²SCAN", "starting_structure": "a calculated one from the Open Quantum Materials Database"}, "ground_state": {"method": "r²SCAN", "program": "our DFT code", "energy_above_hull_meV_per_atom": 51, "magnetic_order": "antiferromagnetic"}, "notes_on_the_results": {"notes": ["Within 1.5 eV of the Fermi level the density of states, per eV and atom and averaged over about 0.1 eV, is highest (1.30) at +1.45 eV. Within 1.5 eV of the Fermi level it is lowest (0.069) at +0.85 eV."]}, "run_times": {"this_property": ["Our DFT code, r²SCAN single point with density of states, 2 runs (16 atoms, 11×11×11 k-mesh for the density of states, spin-polarised): 98 s (6×6×6 k-mesh) and 11 min (9×9×9 k-mesh) on 16 vCPUs (AMD EPYC)."]}}